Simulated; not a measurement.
{"material": "amorphous SiO₂/largely crystalline HfO₂ with an oxide layer of 75% Ac and 25% Sr", "family": "dipole layers between amorphous silica and largely crystalline hafnia", "design": {"dopant": "Ac", "codopant": "Sr", "share": 25}, "added_cations_1e14_per_cm2": {"Ac": 5.44, "Sr": 1.81}, "method": "Learned potentials made this structure. NEP89 quenched the two films, and PET-MAD relaxed them, and then, with every mass set to 25 u, melted the middle of the stack at 5000 K, held it at 3200 K for 4.5 ps, cooled it to 1400 K in 9 ps and then to 100 K, and relaxed it. r²SCAN at 500 eV (PAW, Γ point, dipole correction) then relaxed it for up to 12 steps, towards 0.12 eV/Å. Atoms tagged 0 stayed where the potentials put them, and those tagged 2 moved as one body. The undoped stacks' and crystalline oxides' values were calculated beforehand in the DFT code, with the same PAW files. A threshold shift is the vacuum step of a blank, which is the same stack with a layer of HfO₂, less this stack's.", "check_against_measurements": "This method missed its check: for six elements, differences between mean shifts were 0.32 V off, where 0.25 was allowed and predicting no change gives 0.44. That supports a large change's direction, and not its size. The other quantities are unchecked. No measured shift was compared for Ac. Measured with Sr alone, in other stacks: the most negative of five caps of unknown dose (Kirsch et al., Applied Physics Letters, 2008), whose shifts were 0.25 to 0.6 V in size (Sivasubramani et al., VLSI Symposium 2007).", "limits": "There is no silicon channel, gate metal or fixed charge, and the layer was put at the interface by hand. The potentials have no explicit long-range electrostatics. PET-MAD's energies favour large dipoles more than r²SCAN's do, so it probably exaggerates differences between layers. The slab's free faces can set its gap. The melt's height is fixed by an assumed volume for each oxide, which the added thickness mostly repeats.", "note": "This is one small glass. Its step scatters from glass to glass by 0.6 to 1.2 V, depending on the layer, so only the mean of many is a prediction. A state's shares are as the DFT code divides it among the atoms, and another division would give other shares.", "zero_of_the_shifts": "The blank only adds HfO₂ to HfO₂, which should shift nothing, yet its vacuum step lies 0.26 ± 0.05 V from that of the stack with no layer, for an unknown cause. So the zero of these shifts is unsure by about that much, and those from the blank were mostly more negative than the measured ones.", "threshold_shift_of_all_cells_V": {"mean": -0.721, "standard_error": 0.079, "cells": 128, "mean_from_the_stack_with_no_layer": -0.456}, "r2SCAN": {"vacuum_step_hafnia_less_silica_eV": -0.016, "slab_gap_eV": 3.873, "highest_filled_state_shares": {"O": 0.95, "Si": 0.0, "Hf": 0.05, "Sr": 0.0, "Ac": 0.0}, "lowest_empty_state_shares": {"O": 0.65, "Si": 0.12, "Hf": 0.09, "Sr": 0.01, "Ac": 0.13}, "threshold_shift_V": -1.687, "largest_force_left_eV_per_angstrom": 0.085, "dopants": {"Ac": {"effective_coordination_number": 5.48, "oxygen_bond_angstrom": 2.533, "share_of_its_oxygens_on_Si": 0.42, "share_of_its_oxygens_on_Hf": 0.54}, "Sr": {"effective_coordination_number": 6.37, "oxygen_bond_angstrom": 2.577, "share_of_its_oxygens_on_Si": 0.47, "share_of_its_oxygens_on_Hf": 0.6}}, "Si_O_Si_bridges": 43, "oxygens_on_one_Si": 10, "O_O_bonds": 0}, "structure_from_the_learned_potentials": {"cell_angstrom": [10.5, 10.5, 30.0], "elements": "O O O O O Si Si Si Si O Si Si O O O O O O O O Si Si O O Si Si O O O O Si O O Si Si O O Si O O Si Si Si Si O Si O O O O O O Si Si O O O Si O O O O O Si O O O O O Si O O Hf O Hf Hf Hf Hf O O O O O O O O O O O Hf O O O O O O O O O O O O O O Hf Hf Hf O O O O O Hf Hf Hf O O O O O Hf Hf Hf Hf Hf Hf O Hf O Hf Hf O O O O O Hf Hf O O Hf O O O O O Sr O O Ac O Ac O Ac Ac Ac O O O O Sr O Ac", "tags": "0110100111100100111001010110001111000011111110111000011100000000001110012211112111212112212221211212122112122121212112121221222211221111212221121111111111111111111", "positions_angstrom": [[1.5, 6.109, 8.715], [0.707, 1.104, 12.084], [9.37, 9.632, 11.833], [9.453, 1.032, 5.388], [10.294, 7.646, 10.212], [4.208, 8.184, 6.393], [9.647, 2.476, 6.183], [1.65, 7.244, 13.146], [9.578, 8.05, 11.598], [4.178, 9.603, 10.862], [7.954, 4.625, 9.61], [3.072, 6.487, 8.582], [7.533, 4.379, 8.084], [1.577, 5.73, 12.657], [8.498, 3.562, 5.769], [2.8, 2.696, 7.707], [2.253, 1.533, 10.015], [2.25, 3.399, 11.866], [5.37, 7.451, 11.854], [9.347, 2.106, 7.746], [7.524, 4.675, 6.498], [2.096, 4.308, 13.272], [7.769, 8.031, 7.827], [3.259, 1.13, 12.499], [6.704, 9.218, 7.856], [10.447, 6.534, 9.01], [6.449, 5.678, 13.272], [3.265, 4.152, 5.623], [8.193, 6.123, 6.113], [9.105, 8.671, 5.587], [2.093, 1.803, 11.596], [5.408, 2.528, 13.286], [8.949, 0.742, 9.896], [7.871, 1.58, 10.788], [9.963, 10.041, 5.899], [0.976, 9.902, 5.38], [5.645, 8.907, 6.672], [2.952, 1.328, 8.572], [6.352, 0.932, 10.701], [4.734, 10.38, 14.189], [6.746, 7.189, 12.734], [4.004, 8.02, 11.214], [9.762, 0.51, 12.603], [4.386, 1.386, 13.755], [9.47, 5.306, 9.485], [2.338, 2.895, 6.15], [8.518, 1.512, 12.283], [3.64, 6.859, 10.094], [6.818, 5.398, 10.396], [3.351, 7.867, 7.746], [0.69, 3.065, 6.018], [9.98, 10.101, 7.522], [4.397, 5.188, 6.261], [5.264, 10.428, 9.97], [6.013, 9.169, 9.305], [2.746, 8.076, 12.259], [5.934, 4.643, 6.058], [2.359, 10.478, 5.995], [3.961, 5.355, 7.829], [3.424, 9.337, 5.573], [2.252, 0.192, 7.627], [2.692, 1.472, 5.4], [4.458, 0.77, 8.835], [8.807, 7.499, 6.72], [10.143, 7.243, 7.583], [4.354, 6.725, 5.646], [0.13, 7.788, 12.835], [0.978, 3.664, 14.199], [7.881, 3.127, 10.347], [9.003, 0.622, 8.303], [7.481, 0.161, 7.873], [8.189, 7.29, 11.908], [4.06, 4.975, 24.191], [5.21, 3.224, 24.616], [5.89, 6.593, 19.282], [8.297, 8.97, 18.334], [3.169, 1.777, 16.969], [0.815, 3.332, 18.927], [10.46, 3.234, 24.62], [1.495, 10.205, 20.868], [1.624, 6.756, 21.014], [2.033, 3.268, 20.8], [2.768, 3.232, 24.567], [9.41, 10.477, 19.212], [5.531, 4.975, 22.802], [3.992, 7.071, 19.939], [8.009, 3.981, 15.791], [5.53, 8.477, 22.8], [10.457, 10.233, 24.615], [5.866, 3.252, 18.979], [8.015, 10.231, 24.566], [8.057, 8.481, 22.608], [5.531, 1.478, 22.797], [4.012, 10.011, 20.458], [2.766, 10.228, 24.563], [7.159, 6.735, 16.092], [6.869, 10.427, 20.818], [2.81, 1.484, 22.608], [6.988, 1.482, 18.714], [2.808, 8.482, 22.603], [9.761, 4.157, 17.946], [5.208, 10.227, 24.612], [5.205, 6.725, 24.615], [3.38, 1.857, 14.987], [5.52, 0.03, 19.248], [1.396, 10.234, 23.09], [2.845, 1.281, 20.592], [8.059, 4.98, 22.61], [10.456, 6.73, 24.616], [10.07, 8.867, 17.254], [8.014, 6.734, 24.566], [4.745, 4.729, 19.802], [6.649, 3.228, 23.09], [8.229, 1.48, 20.431], [1.399, 3.234, 23.092], [4.502, 1.884, 19.694], [6.757, 6.586, 20.926], [8.06, 1.483, 22.609], [6.819, 4.949, 18.306], [8.018, 3.231, 24.567], [2.97, 5.229, 20.529], [4.058, 8.476, 24.188], [9.308, 8.48, 24.194], [8.507, 5.54, 16.996], [6.645, 6.727, 23.091], [9.312, 4.98, 24.194], [2.764, 6.732, 24.559], [4.064, 1.477, 24.191], [1.786, 5.104, 18.934], [0.775, 10.115, 18.272], [6.647, 10.229, 23.09], [0.28, 8.482, 22.804], [1.802, 1.432, 18.851], [7.018, 3.129, 20.77], [3.59, 4.657, 13.787], [7.626, 9.552, 16.576], [9.312, 1.483, 24.195], [2.648, 8.461, 20.503], [0.282, 1.486, 22.804], [2.809, 4.977, 22.606], [1.394, 6.731, 23.087], [9.811, 2.718, 20.162], [8.454, 7.008, 18.634], [0.28, 4.981, 22.802], [10.064, 6.307, 16.0], [1.566, 3.132, 17.007], [2.033, 10.199, 14.299], [1.948, 8.55, 18.583], [6.872, 8.29, 13.883], [10.01, 2.691, 15.676], [1.437, 0.379, 16.546], [5.534, 4.79, 15.522], [4.226, 6.612, 16.542], [1.862, 6.536, 16.915], [5.18, 4.389, 11.728], [5.426, 8.765, 15.924], [1.892, 7.705, 14.665], [4.68, 3.137, 17.25], [9.963, 0.288, 14.182], [6.155, 8.624, 18.639], [8.763, 5.13, 20.402], [4.375, 0.167, 17.48], [9.073, 8.341, 15.057]]}, "structure_after_r2SCAN": {"cell_angstrom": [10.5, 10.5, 30.0], "elements": "O O O O O Si Si Si Si O Si Si O O O O O O O O Si Si O O Si Si O O O O Si O O Si Si O O Si O O Si Si Si Si O Si O O O O O O Si Si O O O Si O O O O O Si O O O O O Si O O Hf O Hf Hf Hf Hf O O O O O O O O O O O Hf O O O O O O O O O O O O O O Hf Hf Hf O O O O O Hf Hf Hf O O O O O Hf Hf Hf Hf Hf Hf O Hf O Hf Hf O O O O O Hf Hf O O Hf O O O O O Sr O O Ac O Ac O Ac Ac Ac O O O O Sr O Ac", "tags": "0110100111100100111001010110001111000011111110111000011100000000001110012211112111212112212221211212122112122121212112121221222211221111212221121111111111111111111", "positions_angstrom": [[1.5, 6.109, 8.715], [0.735, 1.132, 12.047], [9.464, 9.624, 11.813], [9.453, 1.032, 5.388], [10.3, 7.642, 10.186], [4.208, 8.184, 6.393], [9.647, 2.476, 6.183], [1.683, 7.19, 13.193], [9.617, 8.036, 11.595], [4.18, 9.564, 10.863], [7.973, 4.622, 9.614], [3.072, 6.487, 8.582], [7.533, 4.379, 8.084], [1.603, 5.654, 12.788], [8.498, 3.562, 5.769], [2.8, 2.696, 7.707], [2.28, 1.497, 10.018], [2.347, 3.407, 11.766], [5.43, 7.445, 11.866], [9.347, 2.106, 7.746], [7.524, 4.675, 6.498], [2.231, 4.221, 13.24], [7.769, 8.031, 7.827], [3.301, 1.143, 12.538], [6.704, 9.218, 7.856], [10.45, 6.525, 9.01], [6.551, 5.624, 13.269], [3.265, 4.152, 5.623], [8.193, 6.123, 6.113], [9.105, 8.671, 5.587], [2.146, 1.8, 11.606], [5.584, 2.341, 13.323], [8.951, 0.737, 9.888], [7.883, 1.56, 10.807], [9.963, 10.041, 5.899], [0.976, 9.902, 5.38], [5.645, 8.907, 6.672], [2.952, 1.328, 8.572], [6.357, 0.919, 10.692], [4.726, 10.216, 14.161], [6.802, 7.145, 12.744], [4.047, 7.973, 11.244], [9.828, 0.494, 12.61], [4.497, 1.259, 13.781], [9.498, 5.271, 9.454], [2.338, 2.895, 6.15], [8.553, 1.47, 12.284], [3.654, 6.86, 10.08], [6.86, 5.422, 10.382], [3.351, 7.867, 7.746], [0.69, 3.065, 6.018], [9.98, 10.101, 7.522], [4.397, 5.188, 6.261], [5.254, 10.41, 9.983], [6.011, 9.164, 9.295], [2.798, 7.985, 12.295], [5.934, 4.643, 6.058], [2.359, 10.478, 5.995], [3.961, 5.355, 7.829], [3.424, 9.337, 5.573], [2.252, 0.192, 7.627], [2.692, 1.472, 5.4], [4.458, 0.77, 8.835], [8.807, 7.499, 6.72], [10.143, 7.243, 7.583], [4.354, 6.725, 5.646], [0.176, 7.718, 12.799], [1.199, 3.426, 14.143], [7.866, 3.116, 10.361], [9.003, 0.622, 8.303], [7.481, 0.161, 7.873], [8.223, 7.292, 11.876], [4.362, 4.834, 24.289], [5.512, 3.083, 24.714], [6.163, 6.47, 19.408], [8.527, 8.818, 18.395], [3.383, 1.635, 17.038], [1.058, 3.224, 18.972], [10.762, 3.093, 24.718], [1.757, 10.07, 21.006], [1.888, 6.617, 21.112], [2.268, 3.138, 20.898], [3.07, 3.091, 24.665], [9.628, 10.332, 19.276], [5.832, 4.834, 22.9], [4.243, 6.94, 20.014], [8.139, 3.86, 15.909], [5.831, 8.336, 22.898], [10.758, 10.092, 24.713], [6.074, 3.125, 19.081], [8.316, 10.09, 24.664], [8.358, 8.34, 22.706], [5.833, 1.338, 22.895], [4.254, 9.88, 20.552], [3.067, 10.088, 24.661], [7.317, 6.624, 16.164], [7.127, 10.292, 20.925], [3.111, 1.343, 22.706], [7.21, 1.361, 18.819], [3.109, 8.342, 22.701], [10.007, 4.136, 18.065], [5.509, 10.087, 24.711], [5.506, 6.585, 24.713], [3.599, 1.774, 15.071], [5.761, -0.098, 19.358], [1.697, 10.093, 23.188], [3.075, 1.155, 20.682], [8.36, 4.839, 22.708], [10.758, 6.589, 24.714], [10.325, 8.649, 17.355], [8.315, 6.593, 24.664], [5.023, 4.6, 19.975], [6.95, 3.087, 23.188], [8.47, 1.346, 20.51], [1.7, 3.093, 23.19], [4.762, 1.751, 19.859], [7.033, 6.454, 21.043], [8.362, 1.342, 22.707], [6.997, 4.819, 18.386], [8.319, 3.09, 24.665], [3.22, 5.095, 20.607], [4.36, 8.336, 24.286], [9.61, 8.34, 24.292], [8.658, 5.414, 17.068], [6.946, 6.586, 23.189], [9.613, 4.839, 24.292], [3.066, 6.592, 24.657], [4.365, 1.336, 24.289], [2.082, 4.957, 18.987], [0.983, 9.993, 18.338], [6.948, 10.088, 23.188], [0.581, 8.342, 22.902], [2.06, 1.286, 18.929], [7.293, 3.0, 20.87], [3.742, 4.548, 13.699], [7.856, 9.413, 16.659], [9.614, 1.342, 24.293], [2.909, 8.331, 20.595], [0.583, 1.345, 22.902], [3.111, 4.836, 22.704], [1.695, 6.59, 23.185], [10.06, 2.555, 20.209], [8.613, 6.851, 18.728], [0.581, 4.841, 22.9], [10.19, 6.133, 16.0], [1.728, 2.948, 17.064], [2.107, 10.152, 14.32], [2.172, 8.466, 18.709], [6.977, 8.211, 13.922], [10.182, 2.62, 15.701], [1.666, 0.211, 16.611], [5.666, 4.683, 15.589], [4.314, 6.534, 16.49], [1.928, 6.53, 17.027], [5.332, 4.219, 11.782], [5.588, 8.65, 16.01], [1.855, 7.706, 14.702], [4.852, 3.013, 17.392], [10.065, 0.256, 14.18], [6.389, 8.503, 18.743], [9.027, 4.981, 20.48], [4.609, 0.063, 17.583], [9.222, 8.187, 15.075]]}, "run_times": ["melt and quench of 2 cells with the learned potential PET-MAD, 64 runs (163 atoms): 2,123 to 6,211 s each on 4 vCPUs (AMD EPYC, Intel Xeon).", "r²SCAN relaxation, 128 runs (163 atoms): 343 to 2,501 s each on 16 vCPUs (AMD EPYC, Intel Xeon).", "HSE06 single point, 4 runs (163 atoms): 776 to 2,224 s each on 16 vCPUs (AMD EPYC, Intel Xeon)."]}